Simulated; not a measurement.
{"formula": "BiRhS", "space_group": "P2_13", "property": "Raman spectrum", "method": {"name": "harmonic modes at Γ, from force constants, Born charges and Raman tensors by perturbation theory in r²SCAN, with Placzek's formula for a powder's areas at 532 nm and 300 K, off resonance", "program": "The DFT code, with our own scripts for the modes, their symmetries and their areas", "known_error": "In our tests on 40 insulators, half of 110 measured Raman lines were met within 1.4%, and nine in ten within 7%; the line of largest area was the one that is measured strongest in 8 of 10 crystals (whose spectra we took from memory), and no efficiency was set against a measured one."}, "notes": ["Strongest means of largest area. Widths aren't calculated, and a narrow line may stand taller.", "Only a few kinds of bond are examined in naming a mode's motion, so it may also stretch others.", "Polar modes are given at their transverse frequencies, with only the Raman area that is scattered within about 15 cm⁻¹ of those. Their longitudinal and oblique waves scatter at other frequencies, and are left out of the lines, the total and the shares.", "The vibrations are calculated without spin–orbit coupling, which can shift them with such heavy atoms.", "The remaining notes are on the crystal's structure and ground state.", "Without spin–orbit coupling, the gap in r²SCAN of a compound of Pb, Bi or Po can be far wider than the real one, as it is in PbTe and Bi₂Te₃.", "With spin–orbit coupling a gap in r²SCAN is usually too narrow, so it needn't be nearer the real one than the gap without."], "caution": "Some of these results are doubtful; see the notes after them.", "values": {"lines_allowed_by_symmetry": 14, "strongest_line_cm-1": 167, "strongest_line_percent_of_area": 52, "strongest_line_efficiency_1e-9_per_cm_per_sr": 93000, "total_efficiency_1e-9_per_cm_per_sr": 180000, "lines": [{"frequency_cm-1": 82, "symmetry": "A", "area_percent_of_strongest": 23, "kinetic_energy_and_motion": "Bi 90%"}, {"frequency_cm-1": 91, "symmetry": "T", "area_percent_of_strongest": "<1", "kinetic_energy_and_motion": "Bi 75%, Rh 20%"}, {"frequency_cm-1": 95, "symmetry": "E", "area_percent_of_strongest": 2, "kinetic_energy_and_motion": "Bi 79%, Rh 20%"}, {"frequency_cm-1": 119, "symmetry": "T", "area_percent_of_strongest": "<1", "kinetic_energy_and_motion": "Bi 92%"}, {"frequency_cm-1": 167, "symmetry": "A", "area_percent_of_strongest": 100, "kinetic_energy_and_motion": "Rh 92%"}, {"frequency_cm-1": 169, "symmetry": "T", "area_percent_of_strongest": 3, "kinetic_energy_and_motion": "Rh 76%, Bi 17%"}, {"frequency_cm-1": 178, "symmetry": "T", "area_percent_of_strongest": "<1", "kinetic_energy_and_motion": "Rh 63%, Bi 29%"}, {"frequency_cm-1": 180, "symmetry": "E", "area_percent_of_strongest": 11, "kinetic_energy_and_motion": "Rh 68%, Bi 21%"}, {"frequency_cm-1": 192, "symmetry": "T", "area_percent_of_strongest": 2, "kinetic_energy_and_motion": "Rh 76%, Bi 22%"}, {"frequency_cm-1": 266, "symmetry": "E", "area_percent_of_strongest": 12, "kinetic_energy_and_motion": "S 88%; stretches Rh–S"}, {"frequency_cm-1": 277, "symmetry": "T", "area_percent_of_strongest": 7, "kinetic_energy_and_motion": "S 90%; stretches Rh–S"}, {"frequency_cm-1": 285, "symmetry": "T", "area_percent_of_strongest": 1, "kinetic_energy_and_motion": "S 86%; stretches Rh–S"}, {"frequency_cm-1": 295, "symmetry": "A", "area_percent_of_strongest": 31, "kinetic_energy_and_motion": "S 96%; stretches Bi–S"}, {"frequency_cm-1": 312, "symmetry": "T", "area_percent_of_strongest": "<1", "kinetic_energy_and_motion": "S 92%; stretches Bi–S"}], "optical_modes_by_where_symmetry_allows_them": {"Raman": "3A + 3E", "Raman and infrared": "8T"}, "mean_electronic_permittivity": 24.54}, "structure": {"cell": {"a": 6.183}, "sites": [["Bi", "4a", 0.3723, 0.3723, 0.3723], ["Rh", "4a", 0.0205, 0.0205, 0.0205], ["S", "4a", 0.6185, 0.6185, 0.6185]], "relaxed_in": "r²SCAN", "starting_structure": "a calculated one from the Materials Project"}, "ground_state": {"method": "r²SCAN", "program": "dft", "energy_above_hull_meV_per_atom": 0, "magnetic_order": "none"}, "notes_on_the_results": {"notes": ["In the vibration at 167 cm⁻¹, with the largest move of an atom taken as 0.1 Å, the first-order changes of length include +0.04 Å for Rh–S (2.47 Å long), +0.04 Å for Bi–S (2.64 Å long) and −0.06 Å for Rh–Bi (2.68 Å long).", "With a least direct gap of only 0.94 eV in r²SCAN, the Raman strengths are rough, and in our test a gap of 1.2 eV gave ZnO the wrong strongest line. They grow fast as a gap narrows, so any error in the gap shows in them, and a laser of 2.33 eV that is near the real gap, or above it, gives other strengths, by resonance.", "A separate calculation of its harmonic spectrum, by frozen waves, found no imaginary mode at its own wavevectors."]}, "run_times": {"this_property": ["r²SCAN DFPT Γ-point phonons, permittivity and Born charges with their ground state (12 atoms, 5×5×5 k-mesh, further k-points of its own for the field's response): 50 s on 16 vCPUs (AMD EPYC).", "r²SCAN DFPT Raman tensors and χ⁽²⁾ with their ground state (12 atoms, 4×4×4 k-mesh, 6×6×6 k-mesh for the density and further k-points of its own for the field's response): 1.9 min on 16 vCPUs (AMD EPYC).", "Together these used 43 vCPU-minutes."]}}